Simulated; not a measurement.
{"formula": "K2Na(CO3)(HCO3)·2H2O", "space_group": "Pnma", "property": "surface energy and band edges", "of": {"face": "(0 0 1)", "termination": "H, with 2 O at 0.21 Å beneath it as cut"}, "method": {"name": "r²SCAN+rVV10 on a slab, with HSE06 for the band edges that are marked so", "program": "dft", "known_error": "In our tests on ten faces, ionisation energies were on average 0.4 eV off in HSE06 and 0.8 in r²SCAN, and up to 1.1 and 1.7 too low (MgO), and seven faces' affinities 0.3 and 0.4 eV off on average, and up to 0.9 and 1.2; the surface energy is untested."}, "notes": ["The band edges are the crystal's own, and leave out the face's states in the gap.", "The cut breaks 11.3 K–O (2.73 to 2.87 Å) and 2.8 H–O (1.40 Å) bonds per nm², for the two new faces together.", "The slab is bare and stoichiometric. A learned potential (PET-OMat) chose its cut and starting positions, from which r²SCAN+rVV10 relaxed it, with its middle held. A reconstruction may have been missed.", "The remaining notes are on the crystal's structure and ground state.", "The gap in r²SCAN+rVV10 is typically 20 to 30% too narrow, by our tests."], "structure": {"cell": {"a": 9.144, "b": 7.772, "c": 11.396}, "sites": [["K", "8d", 0.1984, 0.0115, 0.1174], ["Na", "4c", 0.4667, 0.25, 0.8376], ["H", "4c", 0.4983, 0.25, 0.5346], ["H", "8d", 0.0388, 0.622, 0.703], ["H", "8d", 0.0966, 0.113, 0.3804], ["C", "4c", 0.1668, 0.25, 0.8572], ["C", "4c", 0.3415, 0.25, 0.3748], ["O", "4c", 0.0202, 0.25, 0.8739], ["O", "4c", 0.2085, 0.25, 0.7517], ["O", "4c", 0.234, 0.25, 0.4476], ["O", "4c", 0.249, 0.25, 0.9458], ["O", "4c", 0.32, 0.25, 0.2633], ["O", "4c", 0.4751, 0.25, 0.4127], ["O", "8d", 0.0241, 0.0414, 0.34]], "relaxed_in": "r²SCAN+rVV10", "starting_structure": "a calculated one from the Materials Project", "slab": {"atoms": 144, "thickness_A": 22.8, "surface_cell": {"a": 7.77, "b": 9.14, "gamma": 90.0}}}, "values": {"surface_energy_J_per_m2": 0.49, "ionisation_energy_eV": 6.41, "electron_affinity_eV": 1.4, "ionisation_energy_hse06_eV": 7.29, "electron_affinity_hse06_eV": 0.95, "gap_at_face_eV": 3.8, "filled_surface_states_above_valence_top_eV": 1.21, "tensile_surface_stress_averaged_over_directions_N_per_m": 0.0, "outer_atoms_move_out_from_slab_middle_A": {"H": 0.43}}, "ground_state": {"method": "r²SCAN+rVV10", "program": "dft", "energy_above_hull_meV_per_atom": 2, "magnetic_order": "none"}, "run_times": {"this_property": ["The learned potential PET-OMat, first guess at the structure, which DFT may not use (72 atoms): 25 s on 4 vCPUs (AMD EPYC).", "The learned potential PET-OMat, screening and relaxations of candidate slabs, 5 runs: from 8 s (at most 128 atoms) to 21 min (at most 200 atoms, 6 faces) on 16 vCPUs, summing to 39 min.", "r²SCAN+rVV10 relaxation in a fixed cell, 6 runs (cell with vacuum): from 38 s (72 atoms, 6 k-points, 11 steps) to 5.8 min (144 atoms, 4 k-points, 11 steps) on 16 vCPUs, summing to 11 min.", "r²SCAN+rVV10 single point, 12 runs: from 9 s (72 atoms, 24 k-points) to 1.7 min (144 atoms, 6 k-points, cell with vacuum) on 16 vCPUs, summing to 7.5 min.", "r²SCAN+rVV10 single point with band energies, 5 runs: from 6 s (72 atoms, 12 k-points, bands at 1 k-point) to 3.5 min (216 atoms, 6 k-points, bands at 12 k-points, cell with vacuum) on 16 vCPUs, summing to 7.0 min.", "HSE06 single point (72 atoms, 8 k-points): 23 s on 32 vCPUs (Intel Xeon).", "HSE06 single point, 3 runs (cell with vacuum): from 37 s (72 atoms, 4 k-points) to 2.6 min (144 atoms, 4 k-points) on 16 vCPUs (AMD EPYC), summing to 4.4 min.", "Together these used 18 vCPU-hours.", "These runs were for 3 cuts of its faces together."]}}